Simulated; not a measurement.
{"material": "amorphous Zr₀.₉Al₀.₁O₁.₉₅ on AlGaAs₂", "family": "amorphous insulators on silicon, germanium and other cubic channels", "design": {"channel": "AlGaAs2", "host": "Zr", "guest": "Al", "share": 0.1, "nitrogen": 0}, "what": "one periodic stack of amorphous Zr₀.₉Al₀.₁O₁.₉₅ and AlGaAs₂(001), with two interfaces", "formula": "Al28Ga24Zr39As40O96", "method": "A stack is periodic, with two abrupt interfaces on AlGaAs₂(001), and has no native oxide, interlayer, hydrogen or fixed charge. Both of the channel's faces end in Al and Ga. The insulator has just enough extra anions to take the electrons of the faces' cut bonds. The channel is an unstrained, ordered cell of eight atoms, and not a random alloy. The insulator was melted and quenched between the faces by the learned potential PET-MAD, with every mass set to 25 u, under restraints that keep the channel whole, its back bonds free of anions, the anions apart and the film unpolarised. Then r²SCAN relaxed it for up to about eight steps at one k-point, with the channel's inner planes held, and lined up the two sides by the potentials at their atoms. The insulator's edges are medians over 6 cells of the glass alone, which PET-MAD quenched and r²SCAN relaxed. They are from PBE0 with 1/ε∞ of exact exchange, in one snapshot of PET-MAD's zero-point and 300 K vibrations. The channel's edges are HSE06's at r²SCAN's lattice, with the valence edge raised as spin–orbit coupling raises r²SCAN's. The code is our DFT code, but for the channel's lattice and spin–orbit shift and the glass's ε∞, which are VASP's.", "check_against_measurements": {"summary": "This method failed its check, against internal photoemission from one group on 12 channels and photoemission from seven groups on silicon. Between channels, a change in the insulator's conduction edge over the channel's valence edge was 0.68 eV off (root mean square), where 0.5 was allowed and predicting no change gives 0.70. A change of insulator was 0.69 eV off for electrons, against 0.64, and 0.87 for holes, against 0.92. Without silica, both were about twice as far off as predicting no change. Against internal photoemission, the conduction edges of insulators other than silica lay 0.5 eV too low on silicon, on average, and 0.5 eV too high on germanium. Barriers for holes were 0.7 eV too high on average, and Al₂O₃'s and HfO₂'s on silicon 0.9 to 2.3 eV too high. Nine of the alloy channels weren't compared, SiGe among them. The channel's gap, which the barrier for electrons subtracts, is unchecked, as are the density, the permittivity and the bonds.", "properties": {}}, "caveats": ["The potential feels no long-range field, and it sets where the ions near the interface end up, and so the interface's dipole. Melting eight pairs again in r²SCAN moved their mean barriers by up to 0.7 eV, and the standard errors leave that out.", "A stack has a gap if r²SCAN gives it over 0.3 eV at its one k-point. The others are averaged in, and the mean is unsound if they are the majority.", "By our own rule, a cell is partly crystallised if its cations' strongest Bragg peak is over half a perfect crystal's. Glassy ones have 0.15 to 0.4 of it, and some lie between.", "The hybrid's gaps of these glasses can miss those of real films by about 2 eV either way. Silica's is 9.9 eV against a measured 8.9 (Afanas'ev and Stesmans, 2000)."], "this_stack": {"electron_barrier_ev": 0.847, "hole_barrier_ev": 3.064, "r2scan_gap_at_one_k_point_ev": 1.951}, "mean_of_all_stacks": {"electron_barrier_ev": 0.97, "hole_barrier_ev": 2.939, "percent_with_a_gap": 100.0}, "partly_crystallised": false, "strongest_bragg_peak_of_the_cations": 0.253, "mean_atom_of_the_channel_faces": {"bonds_to_insulator_anions": 2.125, "bonds_to_insulator_cations": 0.125, "bonds_along_the_face": 0.0, "share_with_under_four_bonds": 0.0}, "largest_force_left_ev_angstrom": 0.017, "quench_ps": 14.1, "structure_from_learned_potential": {"lattice_angstrom": [[11.347, 0.0, 0.0], [0.0, 11.347, 0.0], [0.0, 0.0, 30.188]], "sites_fractional": [["Al", 0.0086, 0.0275, 0.4784], ["Ga", 0.2332, 0.2081, 0.4773], ["Al", 0.0036, 0.4943, 0.4673], ["Ga", 0.2078, 0.7264, 0.4722], ["Al", 0.5435, 0.023, 0.4695], ["Ga", 0.7439, 0.252, 0.4619], ["Al", 0.5212, 0.5158, 0.4804], ["Ga", 0.7573, 0.708, 0.4724], ["As", 0.1336, 0.3613, 0.4277], ["As", 0.3802, 0.117, 0.4266], ["As", 0.1107, 0.8798, 0.4276], ["As", 0.3742, 0.6256, 0.4281], ["As", 0.6168, 0.3865, 0.4217], ["As", 0.8826, 0.1292, 0.4228], ["As", 0.6422, 0.8666, 0.4274], ["As", 0.8755, 0.6074, 0.4178], ["Al", 0.0047, 0.2531, 0.3762], ["Ga", 0.2489, 0.9956, 0.3789], ["Al", 0.9983, 0.7499, 0.3768], ["Ga", 0.2526, 0.5, 0.379], ["Al", 0.4957, 0.2495, 0.3772], ["Ga", 0.7533, 0.9981, 0.3772], ["Al", 0.5004, 0.7522, 0.3795], ["Ga", 0.7443, 0.4953, 0.3728], ["As", 0.1246, 0.125, 0.3289], ["As", 0.3754, 0.375, 0.3289], ["As", 0.1246, 0.625, 0.3289], ["As", 0.3754, 0.875, 0.3289], ["As", 0.6246, 0.125, 0.3289], ["As", 0.8754, 0.375, 0.3289], ["As", 0.6246, 0.625, 0.3289], ["As", 0.8754, 0.875, 0.3289], ["Al", 0.0, 0.0, 0.2819], ["Ga", 0.25, 0.25, 0.2819], ["Al", 0.0, 0.5, 0.2819], ["Ga", 0.25, 0.75, 0.2819], ["Al", 0.5, 0.0, 0.2819], ["Ga", 0.75, 0.25, 0.2819], ["Al", 0.5, 0.5, 0.2819], ["Ga", 0.75, 0.75, 0.2819], ["As", 0.1246, 0.375, 0.2349], ["As", 0.3754, 0.125, 0.2349], ["As", 0.1246, 0.875, 0.2349], ["As", 0.3754, 0.625, 0.2349], ["As", 0.6246, 0.375, 0.2349], ["As", 0.8754, 0.125, 0.2349], ["As", 0.6246, 0.875, 0.2349], ["As", 0.8754, 0.625, 0.2349], ["Al", 0.0, 0.25, 0.1879], ["Ga", 0.25, 0.0, 0.1879], ["Al", 0.0, 0.75, 0.1879], ["Ga", 0.25, 0.5, 0.1879], ["Al", 0.5, 0.25, 0.1879], ["Ga", 0.75, 0.0, 0.1879], ["Al", 0.5, 0.75, 0.1879], ["Ga", 0.75, 0.5, 0.1879], ["As", 0.1246, 0.125, 0.141], ["As", 0.3754, 0.375, 0.141], ["As", 0.1246, 0.625, 0.141], ["As", 0.3754, 0.875, 0.141], ["As", 0.6246, 0.125, 0.141], ["As", 0.8754, 0.375, 0.141], ["As", 0.6246, 0.625, 0.141], ["As", 0.8754, 0.875, 0.141], ["Al", 0.994, 0.0059, 0.094], ["Ga", 0.25, 0.2567, 0.0925], ["Al", 0.9984, 0.5022, 0.0917], ["Ga", 0.2547, 0.7501, 0.0951], ["Al", 0.5003, 0.9981, 0.0938], ["Ga", 0.7494, 0.2533, 0.0942], ["Al", 0.4949, 0.5048, 0.0944], ["Ga", 0.7509, 0.758, 0.0908], ["As", 0.1297, 0.3865, 0.0418], ["As", 0.3875, 0.1344, 0.0484], ["As", 0.1326, 0.88, 0.051], ["As", 0.387, 0.6399, 0.0461], ["As", 0.6196, 0.3836, 0.048], ["As", 0.8908, 0.1509, 0.0491], ["As", 0.6245, 0.8877, 0.0412], ["As", 0.8886, 0.641, 0.0431], ["Al", 0.0662, 0.251, 0.9824], ["Ga", 0.2446, 0.023, 0.0068], ["Al", 0.0488, 0.7482, 0.9967], ["Ga", 0.2413, 0.542, 0.9994], ["Al", 0.5267, 0.2378, 0.9969], ["Ga", 0.7426, 0.0513, 0.0072], ["Al", 0.5328, 0.7336, 0.9926], ["Ga", 0.7383, 0.5241, 0.0058], ["O", 0.2062, 0.5969, 0.878], ["Zr", 0.9898, 0.0134, 0.9409], ["O", 0.5374, 0.0139, 0.6529], ["O", 0.5457, 0.5208, 0.6939], ["O", 0.7847, 0.9223, 0.6661], ["O", 0.1363, 0.6438, 0.9694], ["Zr", 0.5498, 0.6495, 0.5625], ["O", 0.4735, 0.8174, 0.7884], ["Zr", 0.5214, 0.9578, 0.5825], ["O", 0.8106, 0.1619, 0.761], ["O", 0.8644, 0.8155, 0.7259], ["Zr", 0.0098, 0.7782, 0.7646], ["O", 0.0879, 0.4195, 0.8463], ["Zr", 0.9585, 0.845, 0.6605], ["O", 0.3419, 0.345, 0.6137], ["O", 0.2041, 0.1075, 0.6573], ["O", 0.4043, 0.994, 0.8403], ["Zr", 0.5453, 0.9895, 0.7879], ["Zr", 0.8391, 0.0077, 0.7279], ["Zr", 0.2654, 0.8142, 0.5917], ["O", 0.6088, 0.2456, 0.7015], ["Zr", 0.2968, 0.1683, 0.5944], ["Zr", 0.0173, 0.1519, 0.6431], ["O", 0.486, 0.1562, 0.5866], ["O", 0.7652, 0.1535, 0.8845], ["O", 0.3771, 0.3567, 0.7035], ["O", 0.4757, 0.5237, 0.6008], ["O", 0.1514, 0.4772, 0.761], ["O", 0.5738, 0.9772, 0.922], ["O", 0.743, 0.685, 0.6639], ["O", 0.98, 0.1716, 0.8281], ["Zr", 0.6597, 0.157, 0.648], ["O", 0.9356, 0.6181, 0.8903], ["O", 0.3022, 0.2586, 0.5326], ["O", 0.2853, 0.6553, 0.6294], ["O", 0.1019, 0.8132, 0.8373], ["O", 0.0968, 0.0857, 0.8944], ["O", 0.1909, 0.833, 0.7483], ["O", 0.6479, 0.321, 0.8036], ["Zr", 0.8278, 0.9371, 0.5704], ["Zr", 0.5828, 0.4534, 0.8452], ["Zr", 0.0978, 0.4189, 0.6122], ["Zr", 0.2462, 0.4932, 0.8163], ["O", 0.6285, 0.1459, 0.4878], ["O", 0.9186, 0.9501, 0.8813], ["O", 0.538, 0.7925, 0.6984], ["O", 0.9488, 0.2242, 0.9432], ["Al", 0.7685, 0.6981, 0.6073], ["O", 0.8325, 0.1574, 0.6756], ["O", 0.9691, 0.5449, 0.599], ["Zr", 0.2979, 0.8396, 0.8112], ["Zr", 0.312, 0.1585, 0.8074], ["O", 0.6854, 0.2944, 0.6039], ["O", 0.6302, 0.6219, 0.4991], ["Zr", 0.9219, 0.4972, 0.8311], ["O", 0.2168, 0.1702, 0.7472], ["O", 0.4445, 0.7616, 0.9458], ["O", 0.5101, 0.496, 0.7823], ["O", 0.6657, 0.1861, 0.978], ["Zr", 0.3227, 0.3439, 0.9161], ["O", 0.5072, 0.9603, 0.5194], ["O", 0.3943, 0.9969, 0.7359], ["O", 0.9031, 0.7757, 0.6004], ["Zr", 0.0798, 0.7098, 0.8947], ["O", 0.623, 0.3512, 0.8966], ["O", 0.1736, 0.761, 0.5382], ["Zr", 0.2178, 0.7244, 0.6859], ["Zr", 0.6033, 0.2404, 0.5458], ["O", 0.0206, 0.9981, 0.6969], ["O", 0.72, 0.5647, 0.584], ["O", 0.0329, 0.2815, 0.6982], ["O", 0.0343, 0.8351, 0.9475], ["Zr", 0.0385, 0.002, 0.8356], ["O", 0.3248, 0.3408, 0.786], ["O", 0.5174, 0.3825, 0.5203], ["Zr", 0.5092, 0.3281, 0.7497], ["O", 0.7905, 0.4479, 0.6986], ["O", 0.1901, 0.4575, 0.6676], ["O", 0.9686, 0.636, 0.796], ["O", 0.5571, 0.6073, 0.8855], ["O", 0.419, 0.5812, 0.5227], ["O", 0.3213, 0.7945, 0.8767], ["O", 0.9344, 0.4823, 0.52], ["Zr", 0.7624, 0.2898, 0.9291], ["O", 0.9328, 0.3203, 0.6131], ["O", 0.3208, 0.653, 0.802], ["O", 0.3364, 0.5087, 0.9489], ["Zr", 0.2174, 0.0124, 0.7142], ["Zr", 0.2029, 0.3468, 0.7242], ["Al", 0.4583, 0.9208, 0.6892], ["Zr", 0.0069, 0.6511, 0.5444], ["O", 0.1561, 0.318, 0.9389], ["O", 0.6468, 0.6394, 0.9747], ["O", 0.8791, 0.3446, 0.8732], ["O", 0.7661, 0.3095, 0.5221], ["O", 0.6751, 0.0042, 0.8296], ["O", 0.1851, 0.4869, 0.5615], ["O", 0.3061, 0.9854, 0.9528], ["Zr", 0.052, 0.265, 0.8815], ["Zr", 0.7345, 0.6229, 0.9089], ["O", 0.8817, 0.3716, 0.7845], ["O", 0.8656, 0.7297, 0.5191], ["O", 0.4469, 0.7867, 0.5847], ["O", 0.3264, 0.9874, 0.5863], ["O", 0.123, 0.109, 0.4989], ["O", 0.0437, 0.7139, 0.7005], ["Zr", 0.3868, 0.5005, 0.6591], ["O", 0.3137, 0.8784, 0.6719], ["O", 0.7462, 0.5343, 0.8483], ["O", 0.9532, 0.0092, 0.6109], ["O", 0.7875, 0.4651, 0.9507], ["Zr", 0.7975, 0.2294, 0.8237], ["Al", 0.7012, 0.8033, 0.7057], ["Zr", 0.4907, 0.6598, 0.7504], ["O", 0.9041, 0.98, 0.5167], ["O", 0.7397, 0.7882, 0.9003], ["Zr", 0.4139, 0.9266, 0.9104], ["O", 0.6917, 0.0529, 0.5823], ["O", 0.4301, 0.2643, 0.9538], ["O", 0.6735, 0.6673, 0.7434], ["Zr", 0.3831, 0.63, 0.9008], ["O", 0.3922, 0.4555, 0.8656], ["O", 0.9473, 0.9488, 0.7818], ["Zr", 0.8283, 0.4157, 0.5729], ["Zr", 0.8647, 0.3085, 0.7208], ["O", 0.6738, 0.8044, 0.5803], ["O", 0.4817, 0.168, 0.7845], ["O", 0.1064, 0.1004, 0.9876], ["Zr", 0.3536, 0.4299, 0.5544], ["O", 0.3454, 0.62, 0.7125], ["Al", 0.6949, 0.5661, 0.6982], ["O", 0.817, 0.9992, 0.9559], ["O", 0.2567, 0.2406, 0.8634], ["O", 0.1252, 0.8264, 0.6333], ["Zr", 0.7309, 0.9658, 0.8925], ["O", 0.2035, 0.0077, 0.8051], ["O", 0.6702, 0.9462, 0.7404], ["O", 0.128, 0.2392, 0.5992], ["O", 0.0907, 0.6141, 0.4846]]}, "structure_after_r2scan": {"lattice_angstrom": [[11.347, 0.0, 0.0], [0.0, 11.347, 0.0], [0.0, 0.0, 30.188]], "sites_fractional": [["Al", 0.0049, 0.023, 0.4765], ["Ga", 0.2325, 0.2008, 0.4771], ["Al", 0.9965, 0.4906, 0.466], ["Ga", 0.2024, 0.7191, 0.4735], ["Al", 0.5369, 0.018, 0.4677], ["Ga", 0.7417, 0.2463, 0.4608], ["Al", 0.5161, 0.5043, 0.4787], ["Ga", 0.75, 0.7045, 0.4724], ["As", 0.1323, 0.3582, 0.4285], ["As", 0.377, 0.1143, 0.4253], ["As", 0.1107, 0.8744, 0.4279], ["As", 0.3697, 0.6217, 0.4284], ["As", 0.6166, 0.3817, 0.421], ["As", 0.8804, 0.126, 0.4218], ["As", 0.6383, 0.8622, 0.4271], ["As", 0.8707, 0.6075, 0.4176], ["Al", 0.0033, 0.2516, 0.3761], ["Ga", 0.2456, 0.9926, 0.3783], ["Al", 0.9966, 0.7481, 0.3768], ["Ga", 0.2492, 0.4976, 0.3787], ["Al", 0.4939, 0.2472, 0.3767], ["Ga", 0.7509, 0.9958, 0.377], ["Al", 0.4965, 0.7483, 0.3792], ["Ga", 0.7424, 0.4935, 0.3723], ["As", 0.1246, 0.125, 0.3289], ["As", 0.3754, 0.375, 0.3289], ["As", 0.1246, 0.625, 0.3289], ["As", 0.3754, 0.875, 0.3289], ["As", 0.6246, 0.125, 0.3289], ["As", 0.8754, 0.375, 0.3289], ["As", 0.6246, 0.625, 0.3289], ["As", 0.8754, 0.875, 0.3289], ["Al", 0.0, 0.0, 0.2819], ["Ga", 0.25, 0.25, 0.2819], ["Al", 0.0, 0.5, 0.2819], ["Ga", 0.25, 0.75, 0.2819], ["Al", 0.5, 0.0, 0.2819], ["Ga", 0.75, 0.25, 0.2819], ["Al", 0.5, 0.5, 0.2819], ["Ga", 0.75, 0.75, 0.2819], ["As", 0.1246, 0.375, 0.2349], ["As", 0.3754, 0.125, 0.2349], ["As", 0.1246, 0.875, 0.2349], ["As", 0.3754, 0.625, 0.2349], ["As", 0.6246, 0.375, 0.2349], ["As", 0.8754, 0.125, 0.2349], ["As", 0.6246, 0.875, 0.2349], ["As", 0.8754, 0.625, 0.2349], ["Al", 0.0, 0.25, 0.1879], ["Ga", 0.25, 0.0, 0.1879], ["Al", 0.0, 0.75, 0.1879], ["Ga", 0.25, 0.5, 0.1879], ["Al", 0.5, 0.25, 0.1879], ["Ga", 0.75, 0.0, 0.1879], ["Al", 0.5, 0.75, 0.1879], ["Ga", 0.75, 0.5, 0.1879], ["As", 0.1246, 0.125, 0.141], ["As", 0.3754, 0.375, 0.141], ["As", 0.1246, 0.625, 0.141], ["As", 0.3754, 0.875, 0.141], ["As", 0.6246, 0.125, 0.141], ["As", 0.8754, 0.375, 0.141], ["As", 0.6246, 0.625, 0.141], ["As", 0.8754, 0.875, 0.141], ["Al", 0.9948, 0.0047, 0.0934], ["Ga", 0.2504, 0.2546, 0.0927], ["Al", 0.9994, 0.4999, 0.0915], ["Ga", 0.255, 0.7487, 0.0953], ["Al", 0.5005, 0.9963, 0.0934], ["Ga", 0.7493, 0.2527, 0.0939], ["Al", 0.4955, 0.5027, 0.0938], ["Ga", 0.7513, 0.7552, 0.0911], ["As", 0.1266, 0.3787, 0.041], ["As", 0.3829, 0.1288, 0.0476], ["As", 0.1289, 0.8731, 0.0502], ["As", 0.3839, 0.6356, 0.0451], ["As", 0.6158, 0.3766, 0.0466], ["As", 0.8885, 0.148, 0.0472], ["As", 0.6226, 0.8804, 0.0407], ["As", 0.8855, 0.6344, 0.042], ["Al", 0.0553, 0.2382, 0.9827], ["Ga", 0.2408, 0.0142, 0.0059], ["Al", 0.0449, 0.7384, 0.9965], ["Ga", 0.2377, 0.5329, 0.9994], ["Al", 0.5217, 0.2287, 0.9959], ["Ga", 0.7394, 0.0426, 0.0063], ["Al", 0.5312, 0.7245, 0.9916], ["Ga", 0.7364, 0.5141, 0.0045], ["O", 0.2008, 0.5817, 0.8777], ["Zr", 0.9849, 0.0003, 0.9403], ["O", 0.5281, 0.9932, 0.6509], ["O", 0.5361, 0.5051, 0.6929], ["O", 0.7751, 0.9056, 0.6657], ["O", 0.1324, 0.6346, 0.968], ["Zr", 0.5422, 0.6344, 0.561], ["O", 0.4608, 0.8017, 0.7866], ["Zr", 0.5183, 0.9413, 0.5812], ["O", 0.8019, 0.1462, 0.7598], ["O", 0.8536, 0.7989, 0.7254], ["Zr", 0.9997, 0.7617, 0.7639], ["O", 0.0803, 0.4049, 0.8456], ["Zr", 0.9478, 0.8286, 0.6603], ["O", 0.3291, 0.334, 0.6138], ["O", 0.1959, 0.0894, 0.658], ["O", 0.3927, 0.9796, 0.8391], ["Zr", 0.5345, 0.9723, 0.7871], ["Zr", 0.8285, 0.9912, 0.7272], ["Zr", 0.2587, 0.803, 0.5929], ["O", 0.5944, 0.2284, 0.6994], ["Zr", 0.294, 0.1539, 0.5957], ["Zr", 0.0086, 0.1342, 0.6419], ["O", 0.4877, 0.1491, 0.5905], ["O", 0.7567, 0.1398, 0.8824], ["O", 0.3669, 0.3417, 0.7025], ["O", 0.4679, 0.5087, 0.5997], ["O", 0.1452, 0.4605, 0.7611], ["O", 0.5674, 0.9631, 0.9216], ["O", 0.731, 0.6691, 0.6634], ["O", 0.9735, 0.1567, 0.8268], ["Zr", 0.6456, 0.1437, 0.6456], ["O", 0.929, 0.6032, 0.8895], ["O", 0.3041, 0.2398, 0.5336], ["O", 0.2779, 0.6389, 0.6281], ["O", 0.0964, 0.7988, 0.8378], ["O", 0.0912, 0.0697, 0.8925], ["O", 0.1806, 0.813, 0.7469], ["O", 0.638, 0.304, 0.8019], ["Zr", 0.824, 0.9199, 0.5666], ["Zr", 0.5755, 0.439, 0.844], ["Zr", 0.0959, 0.4005, 0.6103], ["Zr", 0.2394, 0.4761, 0.8166], ["O", 0.6259, 0.1389, 0.4845], ["O", 0.9107, 0.9371, 0.8804], ["O", 0.5279, 0.7751, 0.6973], ["O", 0.9417, 0.2091, 0.9413], ["Al", 0.7563, 0.6855, 0.6072], ["O", 0.8221, 0.1428, 0.6739], ["O", 0.9667, 0.5277, 0.5971], ["Zr", 0.2865, 0.8215, 0.811], ["Zr", 0.3022, 0.1426, 0.8075], ["O", 0.6837, 0.2803, 0.6019], ["O", 0.6227, 0.6139, 0.4976], ["Zr", 0.9147, 0.481, 0.8302], ["O", 0.2088, 0.1554, 0.7466], ["O", 0.4406, 0.748, 0.9448], ["O", 0.5005, 0.4799, 0.7812], ["O", 0.661, 0.1765, 0.9766], ["Zr", 0.3139, 0.3307, 0.9166], ["O", 0.4985, 0.9638, 0.5188], ["O", 0.3836, 0.9781, 0.7332], ["O", 0.8926, 0.7583, 0.6003], ["Zr", 0.0738, 0.6925, 0.8961], ["O", 0.6185, 0.3362, 0.8945], ["O", 0.1642, 0.7508, 0.5395], ["Zr", 0.2044, 0.7037, 0.6847], ["Zr", 0.5996, 0.2251, 0.544], ["O", 0.0098, 0.9816, 0.6957], ["O", 0.7132, 0.5522, 0.5825], ["O", 0.0243, 0.2644, 0.6972], ["O", 0.0276, 0.8229, 0.9468], ["Zr", 0.0301, 0.9859, 0.8348], ["O", 0.3191, 0.3234, 0.7853], ["O", 0.5132, 0.3674, 0.5181], ["Zr", 0.4979, 0.3106, 0.7493], ["O", 0.7808, 0.4308, 0.6963], ["O", 0.1797, 0.4451, 0.6674], ["O", 0.9624, 0.6201, 0.7954], ["O", 0.5512, 0.5923, 0.8839], ["O", 0.4129, 0.5645, 0.521], ["O", 0.3184, 0.778, 0.8757], ["O", 0.9226, 0.4798, 0.5179], ["Zr", 0.7566, 0.2764, 0.9281], ["O", 0.9306, 0.3032, 0.6105], ["O", 0.3105, 0.6362, 0.8011], ["O", 0.3314, 0.4951, 0.9489], ["Zr", 0.2073, 0.9958, 0.7153], ["Zr", 0.1937, 0.3312, 0.7235], ["Al", 0.4465, 0.9015, 0.687], ["Zr", 0.9966, 0.6428, 0.5444], ["O", 0.1469, 0.3041, 0.9388], ["O", 0.6452, 0.6304, 0.9731], ["O", 0.873, 0.3295, 0.8718], ["O", 0.7614, 0.2987, 0.5213], ["O", 0.6628, 0.9844, 0.8291], ["O", 0.1803, 0.4646, 0.5583], ["O", 0.3006, 0.9734, 0.9518], ["Zr", 0.0455, 0.2498, 0.8808], ["Zr", 0.7286, 0.6093, 0.9075], ["O", 0.8736, 0.3573, 0.7828], ["O", 0.8564, 0.7327, 0.5196], ["O", 0.4378, 0.7722, 0.5807], ["O", 0.3223, 0.9754, 0.5861], ["O", 0.1188, 0.1049, 0.4968], ["O", 0.0306, 0.6955, 0.6999], ["Zr", 0.3782, 0.4853, 0.6583], ["O", 0.3023, 0.8577, 0.6693], ["O", 0.7393, 0.5189, 0.8465], ["O", 0.9454, 0.9916, 0.6093], ["O", 0.7823, 0.4515, 0.9492], ["Zr", 0.7903, 0.2161, 0.8223], ["Al", 0.6909, 0.7867, 0.7057], ["Zr", 0.4801, 0.6436, 0.7494], ["O", 0.8997, 0.977, 0.5147], ["O", 0.7323, 0.7742, 0.8973], ["Zr", 0.4077, 0.9126, 0.9098], ["O", 0.687, 0.0353, 0.5797], ["O", 0.425, 0.25, 0.9521], ["O", 0.6632, 0.6505, 0.7427], ["Zr", 0.3786, 0.6154, 0.9009], ["O", 0.3855, 0.4399, 0.8654], ["O", 0.9385, 0.933, 0.7808], ["Zr", 0.8232, 0.4022, 0.5725], ["Zr", 0.8561, 0.2919, 0.7192], ["O", 0.6632, 0.7906, 0.5791], ["O", 0.4702, 0.1488, 0.7822], ["O", 0.1009, 0.0885, 0.9856], ["Zr", 0.3501, 0.4144, 0.5535], ["O", 0.3358, 0.6048, 0.7113], ["Al", 0.685, 0.5491, 0.6975], ["O", 0.8117, 0.9869, 0.955], ["O", 0.2467, 0.2292, 0.8625], ["O", 0.1124, 0.8039, 0.6323], ["Zr", 0.7241, 0.9522, 0.8918], ["O", 0.1935, 0.9909, 0.8011], ["O", 0.6603, 0.9288, 0.7399], ["O", 0.1238, 0.2191, 0.5985], ["O", 0.0819, 0.6102, 0.4844]]}, "definitions": "The barrier for holes is the channel's valence edge less the insulator's, and that for electrons is the insulator's conduction edge less the channel's. By our own rule, the glass's valence edge passes over one filled level for every 20 anions, which in oxides usually puts it 0.2 to 0.7 eV under the highest, and with nitrogen can put it further. Its conduction edge passes over up to as many empty levels that are spread over fewer than ten atoms.", "run_times": ["r²SCAN and HSE06 on the channel's crystal in our DFT code (8 atoms): 41 s on 16 vCPUs (AMD EPYC).", "melt, quench and vibrations of the glass with PET-MAD, 6 runs (103 atoms): 2,084 to 2,220 s each on 4 vCPUs (AMD EPYC).", "r²SCAN relaxation of the glass in our DFT code, 6 runs (103 atoms): 127 to 911 s each on 16 vCPUs (AMD EPYC, Intel Xeon).", "levels of the glass in our DFT code, once with HSE06 and twice with dielectric-dependent PBE0, 6 runs (103 atoms): 203 to 425 s each on 16 vCPUs (AMD EPYC, Intel Xeon).", "melt and quench of the insulator on the channel with PET-MAD, 10 runs (227 atoms): 588 to 1,374 s each on 16 vCPUs (AMD EPYC, Intel Xeon).", "r²SCAN relaxation of the stack in our DFT code, 10 runs (227 atoms): 173 to 424 s each on 16 vCPUs (AMD EPYC, Intel Xeon)."]}